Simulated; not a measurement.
{"formula": "MgAg4", "space_group": "C2/m", "property": "Bader charges", "method": {"name": "r²SCAN, with Bader's analysis of the density", "program": "our DFT code", "known_error": "In our tests on over 100 crystals, our DFT code's and VASP's mean charges of an element differed by 0.01 e in the median, and by about 0.3 e at most, in perchlorates, where our DFT code's match a calculation with all the electrons."}, "notes": ["Sites are numbered by element in the order of the structure's list, and are given only where an element's atoms differ by 0.05 e or more.", "A Bader charge is not an oxidation state: in a salt it's usually smaller, and in an alloy it also counts how the atoms share the space.", "Our own script averages the atoms' charges, and gives any maximum of the density on a bond between two like atoms of a non-metal or metalloid to those atoms.", "Electrons between the atoms, as in an electride, count as an atom's unless the density has a maximum there.", "The remaining notes are on the crystal's structure and ground state.", "Another structure of this formula, one from Alexandria in space group I4/m, lies 27 meV per atom below the crystal."], "values": {"mean_charges_e": {"Mg": 1.54, "Ag": -0.39}, "charges_of_unlike_sites_e": {"Ag1": -0.43, "Ag2": -0.34}, "mean_basin_volumes_Å3": {"Mg": 6.3, "Ag": 20.3}}, "structure": {"cell": {"a": 9.645, "b": 3.009, "c": 7.074, "beta": 121.38}, "sites": [["Mg", "2a", 0, 0, 0], ["Ag", "4i", 0.1994, 0, 0.8004], ["Ag", "4i", 0.3993, 0, 0.6002]], "relaxed_in": "r²SCAN", "starting_structure": "a calculated one from the Alexandria database"}, "ground_state": {"method": "r²SCAN", "program": "our DFT code", "energy_above_hull_meV_per_atom": 28, "magnetic_order": "none"}, "run_times": {"this_property": ["Our DFT code, r²SCAN single point with Bader charges (5 atoms, 1,080 k-points): 32 s on 4 vCPUs (Intel Xeon)."]}}